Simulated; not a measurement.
{"formula": "Nd(NO3)3·6H2O", "space_group": "P-1", "property": "refractive index and optical absorption", "method": {"name": "r²SCAN+rVV10 by independent particles, moved to HSE06's gap, without excitons, local fields, phonons or spin–orbit coupling", "program": "our DFT code", "known_error": "In our tests on three crystals of molecules or rare-gas atoms the refractive index was 6 to 9% too high, partly because their relaxed cells are denser than the measured ones."}, "notes": ["Local fields, which are strong in a molecule or a molecular ion, would lower the index most along its bonds, and can halve the birefringence. The 4f electrons of Nd are held in the core, so every transition from or to them is missing, and the real crystal can absorb light below these onsets.", "The nitrate ion also absorbs light near 4.1 eV, by an excitation within the ion, which a band gap leaves out (in water at 303 nm: Holliman et al., 2017, Sci. Rep. 7, 11105).", "The onsets rest on HSE06's gap, which is too narrow in such crystals, and leave out excitons, which lower a real edge and so take back much of that error, or reverse it. In our two tests, that gap lay 0.3 and 0.4 eV above the measured edge of absorption.", "Coordinates of k are in the reciprocal axes of the conventional cell.", "The remaining notes are on the crystal's structure and ground state.", "Nd is calculated as trivalent, with its 4f electrons held in the core, so their moment and levels are left out. Its PAW file is pslibrary's, regenerated with an added f projector that was set by agreement with VASP.", "The gap in r²SCAN+rVV10 is usually too narrow, but the 4f levels that are left out, above all Pr's and Tb's, can really lie inside a wide gap, and make the real one narrower still."], "caution": "The crystal's structure or ground state is in some doubt; see the notes after the results.", "values": {"refractive_index_at_long_wavelengths": 1.57, "electronic_permittivity": 2.48, "refractive_index_at_589_nm": 1.59, "refractive_index_at_589_nm_by_polarisation": {"at 36° from b": 1.54, "at 7° from c": 1.57, "at 54° from a": 1.66}, "birefringence_at_long_wavelengths": 0.12, "birefringence_at_589_nm": 0.127, "abbe_number": 48, "onset_of_direct_absorption_at_1_per_μm_eV": 5.87, "onset_above_band_gap_eV": 0.51, "onset_of_direct_absorption_at_10_per_μm_eV": 6.51, "direct_absorption_at_589_nm_per_μm": 0, "efficiency_of_an_ideal_solar_cell_0.5_μm_thick_by_direct_absorption_percent": 0.0}, "measured": ["Measured: refractive index 1.499 (at 589 nm, middle principal value).", "Measured: refractive index 1.475 (at 589 nm, least principal value).", "Measured: refractive index 1.56 (at 589 nm, greatest principal value)."], "structure": {"cell": {"a": 6.555, "b": 8.952, "c": 11.543, "alpha": 69.17, "beta": 88.24, "gamma": 70.55}, "sites": [["N", "2i", 0.0653, 0.1635, 0.0059], ["N", "2i", 0.0734, 0.1667, 0.6747], ["N", "2i", 0.1804, 0.2688, 0.3151], ["H", "2i", 0.2016, 0.5341, 0.9909], ["H", "2i", 0.2196, 0.5303, 0.4843], ["H", "2i", 0.2411, 0.841, 0.4376], ["H", "2i", 0.2747, 0.8329, 0.8815], ["H", "2i", 0.3017, 0.749, 0.2124], ["H", "2i", 0.3667, 0.8937, 0.1131], ["H", "2i", 0.382, 0.6791, 0.633], ["H", "2i", 0.395, 0.6628, 0.7746], ["H", "2i", 0.3945, 0.3594, 0.0269], ["H", "2i", 0.4212, 0.8966, 0.473], ["H", "2i", 0.4131, 0.3564, 0.5444], ["H", "2i", 0.4571, 0.8707, 0.7993], ["Nd", "2i", 0.1956, 0.4034, 0.7742], ["O", "2i", -0.004, 0.9272, 0.9024], ["O", "2i", 0.0309, 0.0739, 0.6302], ["O", "2i", 0.0641, 0.6933, 0.065], ["O", "2i", 0.0733, 0.6966, 0.324], ["O", "2i", 0.0896, 0.3398, 0.3894], ["O", "2i", 0.1018, 0.3401, 0.2022], ["O", "2i", 0.2604, 0.1336, 0.7216], ["O", "2i", 0.2577, 0.1161, 0.9791], ["O", "2i", 0.2842, 0.4479, 0.9587], ["O", "2i", 0.2992, 0.4472, 0.5629], ["O", "2i", 0.3402, 0.1372, 0.3501], ["O", "2i", 0.3878, 0.6018, 0.7196], ["O", "2i", 0.3848, 0.7967, 0.4837], ["O", "2i", 0.4189, 0.7792, 0.8599], ["O", "2i", 0.4237, 0.7781, 0.174]], "relaxed_in": "r²SCAN+rVV10", "starting_structure": "a calculated one from the Materials Project"}, "ground_state": {"method": "r²SCAN+rVV10", "program": "our DFT code", "energy_above_hull_meV_per_atom": 0, "magnetic_order_without_4f_moments": "none"}, "notes_on_the_results": {"notes": ["Every transition is moved up by 1.49 eV, which makes the least direct gap 5.36 eV, as in HSE06. That is also its band gap.", "The transition across r²SCAN+rVV10's least direct gap, at the zone-boundary point k = (0, 0.5, 0), is forbidden or nearly so: its Kane energy 2|p|²/m is under 0.01 eV. The first transition at that point whose mean Kane energy is 1 eV or more lies 1.54 eV higher.", "Direct absorption that is under 1 per μm, but can still matter in a thick piece, begins at the least direct gap of 5.36 eV.", "Some polarisation reaches 1 per μm at 5.77 eV, and at 6.12 eV all of them do, a spread of 0.36 eV. The first polarisation lies at 52° from a and the last at 27° from c, 42° apart. In between, the strongest absorption falls back to 1.2 per μm, at 5.83 eV.", "Up to 12 eV, the mean ε₂, smoothed by 0.1 eV, has peaks of 4.9 at 7.1 eV and 1.3 at 9.1 eV.", "The remaining notes are on the crystal's structure and ground state.", "Learned potentials relaxed some other structures of this formula and put them higher, and DFT didn't calculate them, so one may still be lower."]}, "run_times": {"this_property": ["Our DFT code, HSE06 single point with band energies (62 atoms, 12 k-points, bands at 6 k-points): 5.7 min on 16 vCPUs (AMD EPYC).", "Our DFT code, r²SCAN+rVV10 single point with independent-particle optics (62 atoms, 36 k-points, 18-point k-mesh for the optics, 284 bands, k·p interpolation between the k-points): 70 s on 16 vCPUs (Intel Xeon).", "Our DFT code, r²SCAN+rVV10 single point with independent-particle optics (62 atoms, 36 k-points, 1 k-point for the optics, 103 empty bands): 49 s on 16 vCPUs (Intel Xeon).", "Together these used 2.0 vCPU-hours."]}}